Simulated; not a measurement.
{"formula": "Bi12GeO20", "space_group": "I23", "property": "relaxed structure and ground state", "method": {"name": "r²SCAN+D4", "program": "dft", "in_general": "The crystal is relaxed with density functional theory in a plane-wave PAW code, using r²SCAN+D4, with spin. That is r²SCAN, a meta-GGA functional, with the D4 correction for dispersion forces. DFT starts from a learned potential's guess (PET-MAD or PET-OMat) where that lies near the starting structure, and from the starting structure too where the guess goes far. A few collinear magnetic orders are tried wherever a moment survives, and the relaxation keeps the starting symmetry unless such an order lowers it. All this is at 0 K, for perfectly ordered crystals, without zero-point energy, spin–orbit coupling or a Hubbard U. D4 adds an attraction between pairs of atoms, whose strength goes by their elements, their numbers of neighbours and their estimated charges, and a term for triples. For many elements the pairs' strength can change abruptly with the number of neighbours, which put steps of up to 40 meV per atom in the energies of their measured crystals as we scaled the cells. Such steps turned up with Be, Na, Mg, K, Ca, Cr, Mn, Fe, Co, Ni, Rb, Sr, Tc, Ru, Pd, In, Sn, Cs, Ba, Eu, Re, Os, Tl and Pb, though seldom with some of them. Smaller ones, of up to about 7 meV per atom, also turned up with some of the other elements, most often Mo and W.", "caveats": ["Spin–orbit coupling, which is left out, may narrow this gap. In our tests on 266 insulators with bismuth, pooled over methods from PBE and r²SCAN to hybrids and G₀W₀, it took 0.45 eV off the gap in the median, and up to 1.7."]}, "structure": {"cell": {"a": 10.139}, "sites": [["Bi", "24f", 0.0159, 0.1756, 0.6809], ["Ge", "2a", 0, 0, 0], ["O", "8c", 0.1007, 0.1007, 0.1007], ["O", "8c", 0.3051, 0.3051, 0.3051], ["O", "24f", 0.013, 0.3661, 0.2494]], "relaxed_in": "r²SCAN+D4", "starting_structure": "a measured one from the Crystallography Open Database", "before_relaxation": {"space_group": "I23", "cell": {"a": 10.145}, "sites": [["Bi", "24f", 0.0157, 0.1759, 0.6816], ["Ge", "2a", 0, 0, 0], ["O", "8c", 0.0977, 0.0977, 0.0977], ["O", "8c", 0.3019, 0.3019, 0.3019], ["O", "24f", 0.0145, 0.3655, 0.2477]]}}, "values": {"volume_Å3_per_atom": 15.79, "density_g_per_cm3": 9.24, "formation_energy_eV_per_atom": -1.417, "band_gap_eV": 2.92, "least_direct_gap_eV": 3.27, "magnetic_order": "none"}, "measured": ["Measured at an unlisted temperature: a = 10.145 Å (Abrahams et al., Journal of Chemical Physics 47, 4034, 1967; COD 1534137). The relaxed volume is 0.2% smaller. In the measured cell, the relaxed fractional coordinates put every atom within 0.06 Å of its measured place. One Ge atom's 4 nearest O in the measured crystal lie at a mean of 1.72 Å, and in the relaxed one the same atoms lie at a mean of 1.77 Å. Either the calculation or the measurement may be at fault, since published coordinates are often much less sure than the cell."], "notes_on_the_results": {"notes": ["Relaxed Bi₁₂GeO₂₀: space group I23, 33 atoms in the primitive cell, 15.79 Å³ per atom, 9.24 g/cm³", "Neighbours: Bi has 5 O (3 at 2.08 to 2.22 and 2 at 2.60 to 2.62 Å) [1 more O at 3.08 Å]. Ge has 4 O at 1.77 Å [GeO₄ tetrahedron]. O1 has 1 Ge at 1.77 Å and 3 Bi at 2.62 Å. O2 has 3 Bi at 2.22 Å. O3 has 3 Bi (1 at 2.08, 1 at 2.22 and 1 at 2.60 Å, the nearest two 120° apart). The shortest Bi–Bi distance is 3.57 Å and Bi–Ge 3.70 Å.", "Formation energy: −1.417 eV per atom, from rhombohedral Bi (space group R-3m), Ge (space group Fd-3m) and O₂ molecules.", "Magnetism: no moments survive from a start with parallel spins.", "Band gap (r²SCAN+D4): 2.92 eV, indirect, from Γ to H. The least direct gap is 3.27 eV, at a point near k = (0.58, 0.04, 0). Spin–orbit coupling, which is left out, may narrow this gap. In our tests on 266 insulators with bismuth, pooled over methods from PBE and r²SCAN to hybrids and G₀W₀, it took 0.45 eV off the gap in the median, and up to 1.7. Here k is in the reciprocal axes of the conventional cell."]}, "run_times": {"this_calculation": ["r²SCAN+D4 single point (33 atoms, 3×3×3 k-mesh, spin-polarised): 80 s on 4 vCPUs (Intel Xeon).", "r²SCAN+D4 relaxation, 2 runs (33 atoms): 26 s (5×5×5 k-mesh, 2 steps) and 33 s (3×3×3 k-mesh, 7 steps) on 16 vCPUs (Intel Xeon).", "r²SCAN+D4 single point with band energies, 3 runs (33 atoms, 3×3×3 k-mesh): from 21 s (bands at 19 k-points) to 1.7 min (bands at 37 k-points) on 16 vCPUs, summing to 3.2 min.", "Together these used 73 vCPU-minutes."]}}